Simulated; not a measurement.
{"material": "amorphous Sb₈Te₈₂Se₁₀", "family": "selector and phase-change alloys", "design": {"base": "Te", "second": "Sb", "second_percent": 8, "third": "Se", "third_percent": 10, "fourth": null, "fourth_percent": 0}, "nominal_atomic_percent": {"Sb": 8.0, "Se": 10.0, "Te": 82.0}, "method": "One cell of this glass. A learned potential (a NEP) made a melt of about 100 atoms at 1400 K. The DFT code then cooled it on r²SCAN+rVV10's own forces, from 1200 to 300 K at 14 K/ps under 0.3 GPa, at Γ, with large-core PAW datasets, a cutoff of 300 eV, a smearing of 0.15 eV, steps of 10 fs and a loose convergence of the electrons. It then relaxed the atoms and the volume at 0 K, with its usual datasets. One cell's values scatter about the glass's. The load was chosen to bring six trial glasses near their measured densities when a learned potential cooled them. So fast a quench leaves more disorder than a real glass has, and the composition may really crystallise or unmix. The DFT code calculated the cells in r²SCAN+rVV10 at Γ, without spin. A cell counts as relaxed if no force is over 0.15 eV/Å. A learned potential proposes how the ions follow a strain or a field, and directions in which it slides are pinned. That can leave one cell's modulus a fifth too high. The moduli are Voigt's averages, an upper bound. Neighbours are counted within 0.4 Å of the sum of their covalent radii but not across four-membered rings, and their means are over the atoms. The mean bond length averages each kind of bond's median. The formation energy is from the elements' crystals, in the same build and at the same cutoff but on their own k-meshes, with no correction. The electrons' responses are plain r²SCAN's. ε∞ and the Born charges are by perturbation theory, on a shifted 2×2×2 mesh. The spectrum is the DFT code's, of independent electrons on a 2×2×2 mesh, with the empty bands raised by HSE06's shift. Tauc's line is fitted where α is 100,000 to 400,000 per cm. The index is at 1550 nm, from that spectrum alone. The index leaves out the defects' absorption, below the Tauc gap or under 0.25 eV in r²SCAN. A nearly gapless cell's index can be a fifth from the others'. In plain r²SCAN this cell's gap is 0.38 eV at Γ, but 0.15 eV on the spectrum's mesh, so a gap at Γ overstates its band gap.", "check_against_measurements": "None of these values has been checked against measurements.", "atoms_in_the_cell": {"Sb": 8, "Se": 10, "Te": 82}, "density_g_per_cm3": 5.651, "youngs_modulus_gpa": null, "mean_coordination": 2.3, "mean_bond_length_angstrom": 2.818, "formation_energy_ev_per_atom": 0.086, "refractive_index": 4.875, "tauc_gap_ev": 0.522, "bulk_modulus_gpa": null, "shear_modulus_gpa": null, "hse06_gap_between_levels_at_gamma_ev": 0.593, "failures": ["It gave no response to a field. Its gap in r²SCAN is under 0.25 eV, at Γ or on a 2×2×2 mesh, which is too narrow for a response to a field."], "structure_relaxed_by_dft": {"cubic_cell_side_angstrom": 15.316, "positions_angstrom": {"Sb": [[1.817, 7.17, 6.164], [1.068, 11.809, 9.902], [8.448, 5.93, 3.596], [1.511, 4.951, 14.345], [8.552, 9.693, 11.196], [2.743, 0.906, 15.248], [10.676, 7.746, 8.449], [7.597, 14.353, 8.254]], "Se": [[11.063, 5.566, 3.31], [9.512, 0.787, 8.768], [3.786, 14.843, 13.238], [6.267, 9.101, 12.382], [5.97, 3.304, 13.292], [9.745, 7.426, 13.799], [10.635, 13.75, 11.726], [7.393, 11.291, 9.479], [8.461, 7.458, 9.758], [1.021, 5.701, 11.923]], "Te": [[13.401, 7.852, 13.81], [0.425, 0.156, 4.265], [7.262, 6.908, 13.444], [8.599, 1.381, 11.163], [12.482, 2.508, 2.639], [14.464, 14.332, 11.963], [0.068, 2.387, 7.952], [13.84, 10.238, 7.668], [1.028, 8.471, 14.783], [2.285, 11.275, 12.366], [5.012, 6.299, 3.89], [11.978, 8.988, 4.904], [14.307, 4.898, 8.62], [4.897, 2.792, 0.383], [2.276, 9.426, 3.116], [10.125, 12.122, 7.272], [2.044, 14.331, 7.262], [10.212, 3.419, 14.583], [2.199, 3.283, 2.342], [5.726, 6.824, 1.087], [7.134, 0.448, 0.027], [5.711, 14.003, 1.578], [7.761, 4.799, 1.106], [14.96, 8.821, 2.538], [3.585, 9.187, 0.609], [2.97, 2.438, 10.849], [4.438, 2.574, 8.42], [10.831, 0.576, 5.825], [0.051, 2.991, 4.053], [13.254, 14.765, 6.504], [12.925, 11.473, 14.482], [15.076, 8.851, 9.854], [6.482, 8.391, 7.46], [2.025, 8.321, 12.182], [13.267, 9.889, 11.811], [12.254, 14.319, 13.812], [5.846, 0.325, 6.234], [7.833, 3.334, 4.74], [5.141, 3.337, 3.996], [4.417, 12.951, 6.99], [6.972, 10.06, 2.692], [4.2, 12.77, 14.709], [2.024, 14.58, 9.993], [7.865, 3.902, 7.751], [2.677, 6.724, 8.76], [12.236, 12.253, 5.446], [14.39, 0.435, 0.287], [11.771, 11.376, 1.698], [10.39, 5.326, 12.134], [8.056, 11.893, 4.521], [11.631, 2.9, 10.739], [13.054, 14.863, 2.568], [14.406, 6.247, 6.298], [2.315, 3.077, 6.566], [7.424, 3.845, 10.697], [7.606, 14.619, 4.173], [3.374, 10.634, 8.569], [8.797, 10.072, 0.504], [2.687, 12.693, 3.251], [14.195, 5.126, 0.257], [14.264, 12.126, 2.784], [10.563, 4.561, 7.997], [12.439, 14.357, 10.0], [13.216, 5.69, 12.044], [1.14, 9.972, 6.316], [11.538, 3.225, 5.343], [5.053, 11.568, 10.79], [9.315, 13.931, 15.27], [10.096, 1.537, 1.577], [6.365, 14.943, 10.699], [7.892, 11.887, 13.967], [5.021, 9.11, 5.169], [0.373, 5.914, 2.455], [1.611, 12.655, 0.73], [11.28, 10.658, 9.364], [12.356, 2.066, 13.313], [9.376, 8.45, 6.043], [4.025, 4.624, 12.201], [3.017, 0.284, 3.347], [0.989, 2.252, 13.442], [11.324, 7.997, 2.386], [5.234, 5.888, 7.95]]}}, "notes_on_the_results": {"why_null": "Values of youngs_modulus_gpa, bulk_modulus_gpa and shear_modulus_gpa that aren't known to be sound are left out."}, "run_times": ["melt and quench on a learned NEP in LAMMPS, and an anneal on PET-MAD-S 1.6, of which only 4 hot melts are used here, 6 runs (100 atoms): 647 to 1,636 s each on 4 vCPUs (AMD EPYC, Intel Xeon).", "r²SCAN+rVV10 dynamics in the DFT code, for one of a quench's four stages, 16 runs (100 atoms): 173 to 319 s each on one H100.", "r²SCAN+rVV10 relaxation, 4 runs (100 atoms): 497 to 742 s each on 8 vCPUs (Intel Xeon).", "r²SCAN optical spectrum and HSE06 levels in the DFT code, 4 runs (100 atoms): 212 to 355 s each on 16 vCPUs (Intel Xeon).", "r²SCAN+rVV10 elastic constants in the DFT code, with the ions' moves proposed by the learned potential PET-MAD-S 1.6, 4 runs (100 atoms): 269 to 547 s each on 16 vCPUs (AMD EPYC).", "r²SCAN response to a field in the DFT code, 2 runs (100 atoms): 29 to 50 s each on one H100.", "r²SCAN+rVV10 force constants in the DFT code, along moves proposed by the learned potential PET-MAD-S 1.6, 2 runs (100 atoms): 164 to 237 s each on 16 vCPUs (AMD EPYC, Intel Xeon)."]}